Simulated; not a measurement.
{"formula": "Sr2ZnMoO6", "space_group": "I4/m", "property": "point defect", "of": {"defect": "Zn on Sr's site"}, "method": {"name": "r²SCAN supercell at one k-point, searched from several starting structures in PBEsol, corrected for its size, and set against HSE06's band edges", "program": "VASP 6.6.1, with our DFT code for the band edges and the permittivity, and pydefect 0.10.1 for the correction"}, "notes": ["Charges from +4 to −2 were calculated, in a supercell of 60 atoms whose images lie 9.7 Å apart. There, at one mean-value k-point, away from Γ, VASP relaxed 25 defect structures with PBEsol, and then, with r²SCAN, the best at each charge that the defect held. A relaxation stops, often at its first step in the second functional, once it is predicted to gain under 4 meV more in the first or 8 meV in the second, and that gain is counted. One that runs out of steps may have up to 50 meV left. The size correction (after Kumagai and Oba) uses a static permittivity of 30 to 37 by axis.", "The remaining notes are on the crystal's structure and ground state.", "The gap in r²SCAN is typically 20 to 30% too narrow, by our tests."], "caution": "Some of these results are doubtful; see the notes after them.", "structure": {"cell": {"a": 5.562, "c": 8.019}, "sites": [["Sr", "4d", 0, 0.5, 0.25], ["Zn", "2a", 0, 0, 0], ["Mo", "2b", 0, 0, 0.5], ["O", "4e", 0, 0, 0.2607], ["O", "8h", 0.2189, 0.302, 0]], "relaxed_in": "r²SCAN", "starting_structure": "a measured one from the Crystallography Open Database"}, "values": {"host_band_gap_eV": 3.64, "stable_charges": [3, 2, 0], "transition_levels": [{"charges": "+3/+2", "above_valence_band_eV": 0.96, "below_conduction_band_eV": 2.69}, {"charges": "+2/0", "above_valence_band_eV": 1.13, "below_conduction_band_eV": 2.51}], "formation_energy_with_fermi_level_at_valence_band_top_eV": {"+3": -0.74, "+2": 0.22, "0": 2.48, "-2": 10.09}, "formation_energy_with_fermi_level_in_mid_gap_eV": 2.48, "growth_for_these_energies": {"favours_the_defect": "most", "chemical_potentials_from_elements_at_0_K_eV": {"Zn": 0.0, "Sr": -2.78}, "in_equilibrium_with": ["solid ZnO from the Materials Project", "solid Sr₃MoO₆ (structure by analogy)", "solid SrMoO₄ from the Materials Project"]}, "unpaired_electrons": {"+3": 1, "+2": 0, "0": 0}, "capture_of_a_carrier": {"charge_before": 3, "captures": "electron", "zero_phonon_line_eV": 2.69, "relaxation_energy_eV": 1.29, "mean_phonon_energy_meV": 81, "huang_rhys_factor": 16.0, "classical_barrier_to_nonradiative_capture_eV": 0.38, "emission_peak_if_radiative_eV": 1.4, "emission_width_at_300_K_eV": 0.79}}, "ground_state": {"method": "r²SCAN", "program": "our DFT code", "energy_above_hull_meV_per_atom": 3, "magnetic_order": "none"}, "notes_on_the_results": {"notes": ["Aligned by the mean electrostatic potential, HSE06's valence-band top lies 0.89 eV below r²SCAN's, and its conduction-band bottom 0.24 eV above r²SCAN's, whose gap is 2.52 eV with the supercell's settings. Unless it is said below, a deep level stays put while those edges move, so its depth changes by that edge's shift.", "The level (+2/0) takes more than one electron at once (negative U), and there the charge +1 lies 0.54 eV higher with its hole self-trapped (and its self-interaction taken out). No negative state was found to be stable in the gap (though the crossing (0/−2) lies only 0.17 eV inside the conduction band).", "At a charge of 0, it has 6 O at 1.99 to 2.80 Å, where Sr had 12 O at 2.59 to 3.05 Å (of which 6 O are now 3.32 to 3.44 Å away), and lies 0.7 Å off the site, and one O atom has moved 0.7 Å towards the defect's site. At a charge of +2, it has 7 O at 2.01 to 2.95 Å, where Sr had 12 O at 2.59 to 3.05 Å (of which 5 O are now 3.11 to 3.52 Å away), and lies 0.7 Å off the site, and one O atom has moved 1.6 Å off its site, and two O have formed a bond of 1.51 Å. At a charge of +3, with one unpaired electron and 83% of the atoms' spin on two O, it has 7 O at 1.99 to 3.06 Å, where Sr had 12 O at 2.59 to 3.05 Å (of which 5 O are now 2.98 to 3.62 Å away), and lies 0.9 Å off the site, and one O atom has moved 1.7 Å towards the defect's site, and two O have formed a bond of 1.36 Å.", "At a charge of −2 it or the atoms near it can rearrange, but the best such structure that was found misses being stable by 0.33 eV where it comes nearest: it has 9 O at 2.21 to 3.15 Å, where Sr had 12 O at 2.59 to 3.05 Å (of which 3 O are now 3.00 to 3.30 Å away).", "These energies put the crystal 3 meV per atom above its competing phases of other formulas, which is within the functional's error, so it is taken as level with them, which narrows the chemical potentials' range or fixes them.", "At a charge of +3 the defect can capture an electron from the conduction-band bottom, which frees 2.69 eV. The atoms then move, by 3.2 amu^½ Å in mass-weighted distance, and give 1.29 eV to phonons, so the emission peaks at 1.40 eV. Of that relaxation, 0.36 eV is the correction for the cell's size, mostly for the ions' polarisation beyond it. The motion and its forces are only those within the cell. By the forces that set off that motion, the phonons' mean energy is 81 meV, and so the Huang–Rhys factor is 16. That makes the band 0.76 eV wide at half its height in the cold, and 0.79 eV at 300 K. The two states' parabolas cross 0.38 eV up, which is the classical barrier to capture without light. Any error in HSE06's gap passes into these energies. Stiff modes rule the phonons' mean energy, so the Huang–Rhys factor is a lower bound. The electron is taken from its band's edge, though by this method it first traps itself in this crystal, by 0.37 eV, which would lower the zero-phonon line by as much. In our tests in GaN, this method's emission peaks were 0.15 to 0.9 eV too low.", "These further numbers aren't settled. A state at a charge of −1 isn't counted, since a carrier is too loosely held for this method to be trusted on its energy. If it is counted, then by r²SCAN's own states, at +3, +2, +1, 0, −1 and −2, without the trapped one, (0/−1) lies 0.01 eV below the conduction-band bottom. A carrier in a wide orbital is counted from its band edge there, and moves with it from r²SCAN to HSE06. The energy of so spread an electron depends on the cell. At its one k-point, the perfect crystal's lowest empty level lies 0.19 eV above the conduction-band bottom.", "With the Fermi level at the valence-band top, the formation energy is 1.89 eV at a charge of +1. By these runs that charge is never stable.", "O₂ is taken as no richer than at 1000 K and 1 bar, and all else is at 0 K. With the Fermi level less than 0.25 eV above the valence-band top its energy is below zero, so it would form until it had pushed the Fermi level back.", "By this method, but for the move of the valence-band top to HSE06's, the last hole at a charge of +3 and +2 is bound hardly more deeply, if at all, than one that traps itself in the perfect crystal, which gains 0.40 eV with its self-interaction avoided. So it may belong or pass to the host, and those charges may not be stable. An electron that might trap itself beside it wasn't sought. This Zn has no valence electron left to give once the defect's charge is 0, so at +2 the further holes are on the host's atoms. Only the nearest neighbours are listed, so longer bonds may be left out. In such a compound of Mo, HSE06's gap may be too wide as well as too narrow, and the levels' depths err with it. The edges' error also passes into the formation energies of charged states, and of those with a shallow or localised carrier."], "on_the_method": {"known_error": "This sort of defect wasn't checked systematically, but donors' levels deeper than 0.1 eV were 0.4 eV from measured ones on average, and anion vacancies' 0.6 eV; formation energies were 0.5 eV off for Schottky and Frenkel pairs, nearly all in halides, and a like calculation of neutral oxygen vacancies was 0.8 eV off."}}, "run_times": {"this_property": ["Our DFT code, r²SCAN single point (10 atoms, 4×4×4 k-mesh): 12 s on 4 vCPUs (AMD EPYC 7R43).", "Our DFT code, HSE06 single point with band energies (10 atoms, 4×4×4 k-mesh, bands at 4 k-points): 35 s on 16 vCPUs (AMD EPYC).", "Our DFT code, r²SCAN single point with band energies (10 atoms, 6×6×6 k-mesh, bands at 4 k-points): 8 s on 4 vCPUs (AMD EPYC).", "Our DFT code, r²SCAN DFPT Γ-point phonons, permittivity and Born charges with their ground state (10 atoms, 5×5×5 k-mesh, further k-points of its own for the field's response): 21 s on 16 vCPUs (AMD EPYC).", "pydefect, finite-size charge corrections, 43 runs: 2 to 5 s each on 4 vCPUs (AMD EPYC), summing to 2.0 min.", "Its runs, timed or not, include those on the perfect crystal, and any on an element, but not those behind its hull of competing phases."]}}